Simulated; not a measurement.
{"formula": "As2SeS2", "space_group": "P2_1/c", "property": "point defect", "of": {"defect": "Ge on As's site", "site": ["As", "4e", 0.2881, 0.673, 0.9833]}, "method": {"name": "r²SCAN+rVV10 supercell at one k-point, searched from several starting structures in PBEsol, corrected for its size, and set against HSE06's band edges", "program": "VASP 6.6.1, with our DFT code for the band edges and the permittivity, and pydefect 0.10.1 for the correction", "known_error": "Twenty donors' levels were 0.15 eV from measured ones on average, but the seven deeper than 0.1 eV were 0.4 off and the worst 1.4; formation energies were 0.5 eV off for Schottky and Frenkel pairs, nearly all in halides, and a like calculation of neutral oxygen vacancies was 0.8 eV off."}, "notes": ["Only the nearest neighbours are listed, so longer bonds may be left out.", "The remaining notes are on the crystal's structure and ground state.", "The gap in r²SCAN+rVV10 is typically 20 to 30% too narrow, by our tests."], "caution": "Some of these results are doubtful; see the notes after them.", "values": {"host_band_gap_eV": 1.79, "stable_charges": [1, 0, -1], "transition_levels": [{"charges": "+1/0", "above_valence_band_eV": 0.34, "below_conduction_band_eV": 1.45}, {"charges": "0/-1", "above_valence_band_eV": 0.73, "below_conduction_band_eV": 1.06}], "formation_energy_with_fermi_level_at_valence_band_top_eV": {"+1": 0.73, "0": 1.07, "-1": 1.8}, "formation_energy_with_fermi_level_in_mid_gap_eV": 0.91, "growth_for_these_energies": {"favours_the_defect": "most", "chemical_potentials_from_elements_at_0_K_eV": {"Ge": -0.78, "As": -0.12}, "in_equilibrium_with": ["the phases into which the crystal would decompose, in its place", "solid As₂S₃ from the Materials Project", "solid As₄S₄ from the Materials Project", "solid GeS₂ from the Materials Project"]}, "unpaired_electrons": {"+1": 0, "0": 1, "-1": 0}, "capture_of_a_carrier": {"charge_before": 0, "captures": "electron", "zero_phonon_line_eV": 1.06, "relaxation_energy_eV": 0.35, "mean_phonon_energy_meV": 30, "huang_rhys_factor": 11.5, "classical_barrier_to_nonradiative_capture_eV": 0.36, "emission_peak_if_radiative_eV": 0.71, "emission_width_at_300_K_eV": 0.33}}, "structure": {"cell": {"a": 4.483, "b": 9.458, "c": 11.921, "beta": 107.48}, "sites": [["As", "4e", 0.053, 0.1288, 0.2785], ["As", "4e", 0.2881, 0.673, 0.9833], ["Se", "4e", 0.1802, 0.0825, 0.6633], ["S", "4e", 0.0602, 0.7044, 0.5987], ["S", "4e", 0.3688, 0.6313, 0.3831]], "relaxed_in": "r²SCAN+rVV10", "starting_structure": "a calculated one from the Alexandria database"}, "ground_state": {"method": "r²SCAN+rVV10", "program": "our DFT code", "energy_above_hull_meV_per_atom": 20, "magnetic_order": "none"}, "notes_on_the_results": {"notes": ["Charges from +1 to −1 were calculated, in a supercell of 60 atoms whose images lie 9.5 Å apart. There, at one mean-value k-point, away from Γ, VASP relaxed ten defect structures with PBEsol, and then, with r²SCAN+rVV10, the best at each charge that the defect held. A relaxation stops, often at its first step in the second functional, once it is predicted to gain under 4 meV more in the first or 8 meV in the second, and that gain is counted. One that runs out of steps may have up to 50 meV left. The size correction (after Kumagai and Oba) uses a static permittivity of 7.8 to 15.4 by axis. Of two sites it is on the one that is lowest at a charge of −1, by 0.08 eV in PBEsol. Its other charges were started only there, and on another site its levels may differ.", "Aligned by the mean electrostatic potential, HSE06's valence-band top lies 0.31 eV below r²SCAN+rVV10's, and its conduction-band bottom 0.25 eV above r²SCAN+rVV10's, whose gap is 1.23 eV with the supercell's settings. Unless it is said below, a deep level stays put while those edges move, so its depth changes by that edge's shift.", "At a charge of −1, it has 2 S at 2.36 to 2.38 Å and 1 Se at 2.55 Å, where As had 2 S at 2.26 to 2.29 Å and 1 Se at 2.45 Å. At a charge of 0, with one unpaired electron and 62% of the atoms' spin on one Ge, one S and one Se, it has 2 S at 2.27 to 2.30 Å and 1 Se at 2.44 Å, where As had 2 S at 2.26 to 2.29 Å and 1 Se at 2.45 Å. At a charge of +1, it has 2 S at 2.20 to 2.26 Å and 2 Se at 2.37 to 2.55 Å, where As had 2 S at 2.26 to 2.29 Å and 1 Se at 2.45 Å, and lies 0.8 Å off the site, and one Se atom has moved 0.8 Å towards the defect's site.", "These energies put the crystal 12 meV per atom above its competing phases of other formulas, which is within the functional's error, so it is taken as level with them, which narrows the chemical potentials' range or fixes them.", "At a charge of 0 the defect can capture an electron from the conduction-band bottom, which frees 1.06 eV. The atoms then move, by 3.0 amu^½ Å in mass-weighted distance, and give 0.35 eV to phonons, so the emission peaks at 0.71 eV. Of that relaxation, 0.06 eV is the correction for the cell's size, mostly for the ions' polarisation beyond it. The motion and its forces are only those within the cell. By the forces that set off that motion, the phonons' mean energy is 30 meV, and so the Huang–Rhys factor is 11. That makes the band 0.24 eV wide at half its height in the cold, and 0.33 eV at 300 K. The two states' parabolas cross 0.36 eV up, which is the classical barrier to capture without light. Any error in HSE06's gap passes into these energies. Stiff modes rule the phonons' mean energy, so the Huang–Rhys factor is a lower bound. In our tests in GaN, this method's emission peaks were 0.15 to 0.9 eV too low.", "The remaining notes are on the crystal's structure and ground state.", "The crystal lies 20 meV per atom above another structure of this formula, one from our own calculations in space group P2_1/c too but with its atoms arranged differently."]}, "run_times": {"this_property": ["Our DFT code, r²SCAN single point, 2 runs (20 atoms): 12 s (20 k-points) and 32 s (84 k-points) on 4 vCPUs (Intel Xeon 6975P-C).", "Our DFT code, r²SCAN single point with band energies, 2 runs (20 atoms, 20 k-points): 24 s (bands at 19 k-points) and 32 s (bands at 63 k-points) on 4 vCPUs.", "Our DFT code, r²SCAN single point with band energies (20 atoms, 48 k-points, bands at 4 k-points): 7 s on 16 vCPUs (AMD EPYC).", "Our DFT code, HSE06 single point with band energies (20 atoms, 45 k-points, bands at 2 k-points): 4.6 min on 32 vCPUs (AMD EPYC).", "Our DFT code, r²SCAN DFPT Γ-point phonons, permittivity and Born charges with their ground state (20 atoms, 48 k-points, further k-points of its own for the field's response): 8 s on one H100 GPU.", "pydefect, finite-size charge corrections, 18 runs: 2 to 3 s each on 4 vCPUs, summing to 38 s.", "Its runs, timed or not, include those on the perfect crystal, and any on an element, but not those behind its hull of competing phases."]}}